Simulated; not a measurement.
{"formula": "CaMgSn", "space_group": "P4/nmm", "property": "Bader charges", "method": {"name": "r²SCAN, with Bader's analysis of the density", "program": "our DFT code", "known_error": "In our tests on over 100 crystals, our DFT code's and VASP's mean charges of an element differed by 0.01 e in the median, and by about 0.3 e at most, in perchlorates, where our DFT code's match a calculation with all the electrons."}, "notes": ["A Bader charge is not an oxidation state: in a salt it's usually smaller, and in an alloy it also counts how the atoms share the space.", "Our own script averages the atoms' charges, and gives any maximum of the density on a bond between two like atoms of a non-metal or metalloid to those atoms.", "The values leave out spin–orbit coupling."], "caution": "The crystal's structure or ground state is in some doubt; see the notes after the results.", "values": {"mean_charges_e": {"Ca": 1.38, "Mg": 1.45, "Sn": -2.83}, "mean_basin_volumes_Å3": {"Ca": 16.6, "Mg": 8.0, "Sn": 57.9}}, "structure": {"origin_choice": 2, "cell": {"a": 4.624, "c": 7.708}, "sites": [["Ca", "2c", 0.25, 0.25, 0.3399], ["Mg", "2a", 0.75, 0.25, 0], ["Sn", "2c", 0.25, 0.25, 0.761]], "relaxed_in": "r²SCAN", "starting_structure": "a calculated one from the Alexandria database"}, "ground_state": {"method": "r²SCAN", "program": "our DFT code", "energy_above_hull_meV_per_atom": 24, "magnetic_order": "none"}, "notes_on_the_results": {"notes": ["The remaining notes are on the crystal's structure and ground state.", "The crystal lies 24 meV per atom above another structure of this formula, a measured one (COD 1539684) in space group Pnma.", "In r²SCAN, a gap as narrow as this crystal's is often half the real one, or less.", "Spin–orbit coupling takes the ground state's density of states at the Fermi level from 0.00 to 0.03 per eV per atom."]}, "run_times": {"this_property": ["Our DFT code, r²SCAN single point with Bader charges (6 atoms, 216 k-points): 5 s on 4 vCPUs (AMD EPYC)."]}}